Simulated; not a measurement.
{"formula": "LiCe3S6", "space_group": "Cmc2_1", "property": "relaxed structure and formation energy", "method": {"name": "r²SCAN", "program": "dft", "known_error": "On compounds other than oxides and halides in our tests, it missed measured formation enthalpies by 0.06 eV per atom and volumes by 1.6% on average. Its competing phases and elements may have used any of our builds. Put on one zero, their energies agreed within 0.13 meV per atom in nine of ten, but about one magnetic run in fifty ended in another state."}, "notes": ["A learned potential took the relaxation's first steps, and DFT finished it. No distortion of lower symmetry was looked for, except any that an order of spins or orbitals brings, so the crystal may be unstable against one.", "The hull is built from a list of measured and predicted phases of these elements, in the same method. Most of those were relaxed by a learned potential and then loosely by DFT, which in a few left the potential's cell as it was.", "A label such as Ce1 counts that element's sites, in the structure's order.", "The formation energy is relative to bcc Li, fcc Ce and orthorhombic S₈.", "Our list of phases has no other structure of this formula, so none was compared.", "r²SCAN leaves the 4f electron of trivalent Ce at the Fermi level, which can make an insulator a metal. A partly filled 4f shell has several states in r²SCAN, and a calculation can end in one that is up to 0.1 eV per atom above the lowest.", "Beside the open 4f shell of trivalent Ce, Eu or Yb, the gap in r²SCAN usually opens at the 4f levels, and was 4 to 8 times too narrow in our tests on five oxides.", "r²SCAN can choose the wrong magnetic order, or give one to a crystal that really has none.", "The moment on Ce is the spin alone, without the orbital moment, which opposes the spin and is usually larger."], "caution": "Some of these results are doubtful; see the notes after them.", "values": {"formation_energy_eV_per_atom": -2.056, "energy_above_hull_meV_per_atom": 26, "cohesive_energy_eV_per_atom": 5.18, "band_gap_eV": 0.18, "gap_is_direct": true, "least_direct_gap_eV": 0.18, "density_g_per_cm3": 4.32, "volume_Å3_per_atom": 23.8, "magnetic_order": "antiferromagnetic", "kind_of_order_is_decided_in_this_method": false, "net_moment_μB_per_formula_unit": 0.0, "dimensions_of_bonding": 3, "is_polar": true, "nearest_neighbours_Å": {"Li–S": 2.46, "Ce–S": 2.72}, "neighbours": {"Li": "4 S (2 at 2.46, 1 at 2.48 and 1 at 2.50 Å) [LiS₄, with angles of 95, 96, 116 and 131°]", "Ce1": "7 S at 2.72 to 2.86 Å", "Ce2": "7 S at 2.77 to 2.98 Å", "S1": "1 Li at 2.48 Å and 4 Ce (2 at 2.90 and 2 at 2.98 Å)", "S2 and S4": "1 Li at 2.46 to 2.50 Å and 3 Ce at 2.72 to 2.84 Å", "S3": "4 Ce (2 at 2.81, 1 at 2.82 and 1 at 2.86 Å)"}, "shortest_distances_of_other_pairs_Å": {"Li–Ce": 3.67, "Ce–Ce": 3.87}, "lowest_mixture_of_other_formulas": [{"formula": "Ce3S5", "space_group": "Pnma", "share_of_atoms": 0.7, "formation_energy_eV_per_atom": -2.314, "structure_is_by_analogy": true}, {"formula": "CeS3", "space_group": "P2_1/m", "share_of_atoms": 0.15, "formation_energy_eV_per_atom": -1.567, "structure_is_by_analogy": true}, {"formula": "Li2S", "space_group": "Fm-3m", "share_of_atoms": 0.15, "formation_energy_eV_per_atom": -1.511, "structure_is_from": "the Materials Project"}], "energy_above_that_mixture_meV_per_atom": 26}, "structure": {"cell": {"a": 10.753, "b": 13.24, "c": 6.688}, "sites": [["Li", "4a", 0, 0.1909, 0], ["Ce", "4a", 0, 0.3914, 0.3789], ["Ce", "8b", 0.1799, 0.1048, 0.4681], ["S", "4a", 0, 0.0276, 0.183], ["S", "4a", 0, 0.2289, 0.6345], ["S", "8b", 0.1599, 0.4723, 0.6709], ["S", "8b", 0.1683, 0.2693, 0.1956]], "relaxed_in": "r²SCAN", "before_relaxation": {"source": "a calculated one from the Alexandria database", "space_group": "Cmc2_1", "cell": {"a": 10.762, "b": 13.242, "c": 6.674}, "sites": [["Li", "4a", 0, 0.1878, 0], ["Ce", "4a", 0, 0.3916, 0.3774], ["Ce", "8b", 0.1812, 0.1057, 0.467], ["S", "4a", 0, 0.0262, 0.1941], ["S", "4a", 0, 0.2264, 0.6331], ["S", "8b", 0.1615, 0.473, 0.6712], ["S", "8b", 0.1697, 0.2675, 0.1928]]}}, "notes_on_the_results": {"notes": ["The lowest orders that were compared lie within 1 meV per magnetic atom of each other, so in this method the crystal would order only below about 10 K, if at all, unless other pairs of spins couple more strongly.", "Through its 4 S, Li shares edges with 3 Ce, and corners with 7 Ce. Through its 7 S, Ce1 shares edges with 1 Li and 8 Ce, and corners with 1 Li and 2 Ce. Through its 7 S, Ce2 shares a face with 1 Ce, edges with 1 Li and 5 Ce, and corners with 3 Li and 5 Ce.", "The relaxed crystal is itself among the listed phases, one from Alexandria.", "The magnetic order is undecided, since the lowest states are too close to rank with confidence.", "The band gap is direct, at the zone-boundary point k = (0.5, 0.5, 0.5). Here k is in the reciprocal axes of the conventional cell."]}, "run_times": {"relaxation_and_ground_state": ["The learned potential PET-MAD, first guess at the structure, which DFT may not use (20 atoms): 12 s on 4 vCPUs (Intel Xeon).", "r²SCAN single point, 2 runs (20 atoms): 41 s (64 k-points, light settings) and 72 s (24 k-points, spin-polarised) on 4 vCPUs (Intel Xeon).", "r²SCAN single point, 17 runs (spin-polarised): from 16 s (20 atoms, 64 k-points, light settings) to 5.5 min (20 atoms, 192 k-points) on 16 vCPUs, summing to 18 min.", "r²SCAN relaxation, 2 runs (20 atoms, 90 k-points, spin-polarised, 6 steps): 64 s to 2.5 min each on 16 vCPUs (AMD EPYC).", "r²SCAN single point with band energies, 2 runs (20 atoms, 90 k-points, spin-polarised): 55 s (bands at 54 k-points) and 2.3 min (bands at 107 k-points) on 16 vCPUs.", "Together these used 6.7 vCPU-hours."]}}